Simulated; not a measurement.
{"what": "The passage of one Cu atom through monolayer 1H-MoS₂ with a vacancy of one Mo and all its six S neighbours.", "series": ["Metals through monolayer 1H-MoS₂ with a vacancy of one Mo and all its six S neighbours (the metal changes)", "Cu through openings in monolayer 1H-MoS₂ (the opening changes)"], "method": "Plane-wave PAW DFT in our DFT code, with a smooth cutoff about 450 eV, Gaussian smearing of 0.01 eV, a dipole correction and a search for lower electronic states at each minimum and top. Structures, and every value that names no other method, are from r²SCAN+rVV10 on Γ alone, at its own lattice constant. The values of HSE06+rVV10, rev-vdW-DF2, RPBE are single points at those structures, and not their own minima or saddles. HSE06's rVV10 has our DFT code's own fitted damping. RPBE has no dispersion. Each value under energies includes the change that r²SCAN+rVV10 gave on a Γ-centred 3×3 k-mesh. The periodic cell is neutral, with one guest, and the sheet free-standing, with no substrate, metal film or field. Energies are static, with no zero-point or thermal terms, and with collinear spin and no spin–orbit coupling.", "search": "The learned potential PET-MAD-S 1.6 proposed the structures: it dropped the atom on up to ten spots of each face (or of one, where they're alike) and put it at 16 random places in the sheet, all within 3.8 Å of the defect's middle. The minima and tops given here were then relaxed in r²SCAN+rVV10, with every atom free and the cell fixed, the tops by a climbing elastic band. The atom was also dropped into the widest channel in r²SCAN+rVV10 itself. The path is the lowest over all those hops, which may be joined through copies by symmetry. Hops that looked far lower than the highest weren't climbed. No path was tried on which the atom stays behind in place of one of the sheet's, so a lower route may exist.", "lab_check": "The barriers are unchecked, as we found no measured one for a metal's passage through a known opening. Against related measurements, mostly on supported sheets or bulk crystals, r²SCAN+rVV10 missed two of our marks. Taking a top under the free atom's energy plus 0.3 eV as passable, it gave 4 of 5 reported outcomes (3 of them inferred with DFT's help), but not the only one that was blocked, Au at bilayer silica. For K on graphene it gave a binding 46% (0.46 eV) stronger, and a height just over 7% lower, than those on graphite, against marks of 25% and 7%. It met our marks on 6 bond lengths in graphene's holes (1.2% off on average; 4 are EXAFS fits of N-doped carbon powders) and on adatoms' sites and magnetism (5 of 6 right, but not Co's site).", "known_errors": "The search can miss a lower path or minimum. A second one, with other random starts and twice the effort, moved 5 of 58 random cases' barriers by over 0.1 eV: one down by 0.4 eV (53%), and four up by 8 to 14%. Another learned potential led DFT to a barrier over 0.1 eV lower in 2 of 27 (by 4 to 5%), and to such a deeper minimum in 1 of 28 (by 7% of its binding). Cells about twice as large moved 10 barriers by 0.05 eV on average (1.5% of their mean, but 45% of the smallest), and their binding energies by up to 7%, though the cases that depend most on the k-mesh weren't among them. In 4 cases VASP, on the same structures, differed by up to 0.02 eV in the barrier (at most 8%) and up to 0.13 eV in the binding energy (29% of that one).", "definitions": "A minimum counts if the guest has pulled none of the sheet's atoms from its place and lies within 4.6 Å of the defect's axis, or else only where no other was found. A landing is the lowest such one that an atom dropped from that side relaxed into, which can lie within the sheet, or at which the proposed paths stopped at over 2.1 Å from the middle on that side, if the way from there has the same top. A barrier is the path's top over that landing, so it leaves out the energy to get away again afterwards. The binding energy is the free atom's and the empty sheet's, less that of the deepest minimum that counts, which needn't lie on the path. A height is over the sheet's middle plane, as that lies about the atom. The solid metal is fcc Cu.", "empty_sheet": {"cell": "Mo26S48", "unstrained_lattice_constant_A": 3.172, "faces_are_alike": true, "widest_straight_channel_radius_to_the_nuclei_A": 3.09, "cell_moment_muB": {"r²SCAN+rVV10": 6.0, "HSE06+rVV10": 6.0, "rev-vdW-DF2": 6.0, "RPBE": 6.0}, "highest_filled_and_lowest_empty_level_from_the_upper_vacuum_eV": {"r²SCAN+rVV10": [-5.71, -5.42], "HSE06+rVV10": [-6.04, -5.33]}, "about": "This is the lowest form that was found from starts near the plain cut. One whose atoms have hopped to other sites could be lower.", "largest_move_as_the_opening_relaxed_A": 0.31}, "free_atom_moment_muB": {"r²SCAN+rVV10": 1.0, "HSE06+rVV10": 1.0, "rev-vdW-DF2": 1.0, "RPBE": 1.0}, "outcome": "From above the atom relaxes as far as it does from below, so no barrier was found on the way in. What holds it back is the depth of its minimum. In r²SCAN+rVV10 the opening holds the atom 3.3 eV more tightly than the perfect sheet does, so getting away costs more than passing.", "energies": {"barrier_from_above_eV": {"r²SCAN+rVV10": 0.0}, "binding_energy_eV": {"r²SCAN+rVV10": 5.05, "HSE06+rVV10": 4.4, "rev-vdW-DF2": 4.73, "RPBE": 4.23}, "deepest_minimum_over_the_solid_metal_eV": {"r²SCAN+rVV10": -0.92}, "deepest_minimum_over_an_adatom_on_the_perfect_sheet_eV": {"r²SCAN+rVV10": -3.27, "HSE06+rVV10": -3.03, "rev-vdW-DF2": -3.38, "RPBE": -3.45}}, "agreement": {"binding_energy": "The 4 functionals span 0.82 eV (16% of r²SCAN+rVV10's value), and agree on the sign."}, "landing_from_above": {"height_A": 0.0, "nearest_neighbours_A": {"Mo": [2.99, 2.99, 2.99, 2.99, 2.99, 2.99]}, "guest_hirshfeld_moment_muB": 0.25, "guest_bader_charge_e": -0.13, "largest_move_of_a_sheet_atom_A": 0.15, "cell_moment_muB": {"r²SCAN+rVV10": 5.0, "HSE06+rVV10": 1.0, "rev-vdW-DF2": 1.0, "RPBE": 5.0}, "highest_filled_and_lowest_empty_level_from_the_upper_vacuum_eV": {"r²SCAN+rVV10": [-5.85, -5.54], "HSE06+rVV10": [-6.05, -5.56]}}, "structures": {"about": "Cartesian positions in Å, from r²SCAN+rVV10, of the guest and of 24 of the sheet's atoms about its way.", "cell": [[14.276, 8.242, 0.0], [-14.276, 8.242, 0.0], [0.0, 0.0, 17.0]], "empty": ["Mo 3.09 -0.19 0.00", "S 4.68 -0.92 1.57", "S 4.68 -0.92 -1.57", "S -2.93 1.67 1.52", "S -2.93 1.67 -1.52", "Mo -1.41 2.75 0.00", "S -1.55 4.52 1.56", "S -1.55 4.52 -1.56", "Mo 1.41 2.75 0.00", "S 2.93 1.67 1.52", "S 2.93 1.67 -1.52", "S 1.55 4.52 1.56", "S 1.55 4.52 -1.56", "Mo -1.73 -2.60 0.00", "S 0.00 -3.36 1.51", "S 0.00 -3.36 -1.51", "Mo 1.73 -2.60 0.00", "S 3.16 -3.60 1.57", "S 3.16 -3.60 -1.57", "S -3.16 -3.60 1.57", "S -3.16 -3.60 -1.57", "S -4.68 -0.92 1.57", "S -4.68 -0.92 -1.56", "Mo -3.09 -0.19 0.00"], "landing_from_above": ["Cu 0.00 0.00 0.00", "Mo 2.99 -0.11 0.00", "S 4.64 -0.89 1.54", "S 4.64 -0.89 -1.54", "S -2.93 1.69 1.55", "S -2.93 1.69 -1.55", "Mo -1.40 2.64 0.00", "S -1.55 4.46 1.54", "S -1.55 4.46 -1.54", "Mo 1.39 2.64 0.00", "S 2.93 1.69 1.55", "S 2.93 1.69 -1.55", "S 1.55 4.46 1.54", "S 1.55 4.46 -1.54", "Mo -1.59 -2.53 0.00", "S 0.00 -3.38 1.55", "S 0.00 -3.38 -1.55", "Mo 1.59 -2.53 0.00", "S 3.09 -3.57 1.54", "S 3.09 -3.57 -1.54", "S -3.09 -3.57 1.54", "S -3.09 -3.57 -1.54", "S -4.64 -0.89 1.54", "S -4.64 -0.89 -1.54", "Mo -2.99 -0.11 0.00"]}, "run_times": ["relaxation with r²SCAN+rVV10 in our DFT code (3 atoms): 6 s on 8 vCPUs (AMD EPYC).", "starting structures, relaxed by the learned potential PET-MAD-S 1.6 (74 atoms): 49 s on 4 vCPUs (AMD EPYC).", "r²SCAN+rVV10 relaxations in our DFT code, with searches for lower electronic states, 22 runs (74 to 75 atoms): 299 to 1,547 s each on 16 vCPUs (AMD EPYC).", "a search for resting places and paths, by the learned potential PET-MAD-S 1.6 (75 atoms): 157 s on 8 vCPUs (AMD EPYC).", "single points in our DFT code, with searches for lower electronic states, by r²SCAN+rVV10, rev-vdW-DF2, RPBE, 3 runs (1 to 75 atoms): 31 to 1,293 s each on 16 vCPUs (AMD EPYC).", "HSE06+rVV10 single point in our DFT code, started from r²SCAN+rVV10's, with searches for lower electronic states, 3 runs (1 to 75 atoms): 22 to 161 s each on one H200.", "r²SCAN+rVV10 relaxation of the solid metal in our DFT code (1 atoms): 8 s on 8 vCPUs (AMD EPYC)."]}